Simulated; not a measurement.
{"fragment": "CH3NCH", "formula": "C2H4N", "face": "θ-CuAl₂(101)", "about": "Part of a network of reactions for the thermal atomic layer deposition of CuAl2 on itself. The slab was cut from the crystal at rev-vdW-DF2's lattice (a = 6.044, c = 4.870 Å), and is 6.3 Å thick, with its lowest 42% of atoms held and Al and Cu outermost. In rev-vdW-DF2 its surface energy is 20% above that of the lowest face that was tried, (001), at chemical potentials midway between those of the film's equilibria with its two neighbouring solids. In rev-vdW-DF2's tests of this slab with Cl, CO and an adatom, a finer k-mesh than the energies' moved an energy of adsorption by up to 0.03 eV (2.5%), a wider cell (where the site was the same) by 0.01 eV (1.1%), and more held layers by 0.11 eV (10.4%), where the percentages are of those energies' mean size. By rev-vdW-DF2's static energies this ending would take up more Al even at the film's Al-poor limit, so a lone fragment here binds to a face that would probably be partly covered. The film is taken to be this form of the crystal, though it may grow in another, or be amorphous.", "method": "Plane-wave PAW DFT. rev-vdW-DF2 made the structures and vibrations, from starts that learned potentials proposed, and r²SCAN+rVV10, optB88-vdW and RPBE are single points on those structures. optB88-vdW is close kin to rev-vdW-DF2, so their agreement shows little, and RPBE has no dispersion, so it binds large fragments too weakly. A star marks what is adsorbed. Each fragment is alone in its cell on a clean face, where a film that grows is crowded and rough. Energies are electronic, with no zero-point energy unless they say so. The slab is Al48Cu24, with its lowest 30 atoms held, in a cell of 1.41 nm² by 22.5 Å, with a dipole correction. Its k-mesh is 2×2 shifted for structures and 3×3 shifted for energies, which are extrapolated from a Gaussian smearing of 0.2 eV. Each energy had a search for lower electronic states. rev-vdW-DF2's also tested for a magnet, and the other methods have spin only where it found one. Free molecules and solids were relaxed in rev-vdW-DF2 too, in cells and meshes of their own, and each method has one cutoff for them and the slab. Atoms count as bonded within 1.22 times the sum of their covalent radii plus 0.1 Å, and hollows of different stacking aren't told apart. Wavenumbers are with the slab held still, so by the reduced mass the stretch of a bond to one of its atoms is too low, by up to about half where that atom is much the lighter.", "search": "The learned potential PET-MAD relaxed 112 starts, which were made by docking it at random sites. It then tried 64 changes to the lowest. Another learned potential relaxed 144 more starts. DFT relaxed 5 of the proposed structures.", "known_errors": ["Against 9 binding energies of H, O and small molecules on Ru, Rh and Ir, derived from measurements, the mean absolute error was 0.33 eV (29% of the mean size) in rev-vdW-DF2, 0.49 (43%) in r²SCAN+rVV10, 0.33 (29%) in optB88-vdW and 0.29 (25%) in RPBE. In rev-vdW-DF2, all of them were too strong. RPBE's error is mostly that of NH₃ and two alkanes, which it binds too weakly or not at all. In rev-vdW-DF2, 7 differences between them of over 0.2 eV (0.61 on average) were 25% off, and 100% had the right sign. So rev-vdW-DF2 missed our pass mark (0.2 eV and 25%, with differences under 50% off and 85% right in sign). Trends between faces are barely tested. No measured case had a halogen, a precursor or a large ligand, or was on Mo or a compound.", "A random 75 early fragments were searched again, about three times as hard and from another seed. In rev-vdW-DF2 that found a state over 0.1 eV lower (3% of a mean formation energy) in 6 of them, by at most 0.8 eV. The larger ones among them had had about 50 to 65 starts on PET-MAD, where later ones have 112."], "formation_energy_eV": {"reaction": "2 CH4(g) + NH3(g) → CH3NCH* + 3.5 H2(g)", "rev-vdW-DF2": 2.08, "r²SCAN+rVV10": 2.27, "optB88-vdW": 1.98, "RPBE": 3.03, "range": "1.05 eV, 45% of their mean size (0.29 eV without RPBE)", "signs": "agree"}, "in_rev-vdW-DF2": {"bonded": "C to 1 Al and 1 Cu; N to 1 Al", "bonds_to_the_slab_Å": {"C1–Al(s)": [2.02], "C1–Cu(s)": [2.15], "N3–Al(s)": [1.93]}, "own_bonds_Å": {"C1–H2": 1.1, "C1–N3": 1.36, "N3–C4": 1.47, "C4–H5": 1.1, "C4–H6": 1.1, "C4–H7": 1.1}, "bader_charge_e": -1.16, "bader_charges_e": {"C1": -0.21, "H2": 0.03, "N3": -1.36, "C4": 0.31, "H5": 0.03, "H6": 0.02, "H7": 0.03}, "work_function_eV": {"clean": 4.6, "with_it": 4.13}, "d_band_centre_of_the_bonded_atoms_when_clean_eV": -3.3, "largest_move_of_a_slab_atom_Å": 0.33, "poses_and_their_eV_above_it_on_the_structures_mesh": [["C to 1 Al and 1 Cu; N to 1 Al", 0.0], ["C to 1 Al and 1 Cu; N to 1 Al and 1 Cu", 0.07], ["C to 1 Cu; N to 1 Al", 0.15], ["C to 1 Al and 1 Cu; N to 1 Al", 0.32]], "structure_Å": "C1 0.00 0.00 1.15; H2 0.46 -0.47 2.04; N3 -1.29 0.37 1.33; C4 -1.95 0.12 2.62; H5 -1.72 -0.89 2.97; H6 -3.04 0.22 2.50; H7 -1.61 0.86 3.36; Al(s) 1.04 0.51 -0.49; Cu(s) -0.95 -1.28 -0.29; Al(s) -2.18 1.27 -0.13"}, "run_times": ["a search for a fragment's poses with the learned potential PET-MAD (79 atoms): 565 s on 16 vCPUs (AMD EPYC).", "relaxations with a learned potential, and not DFT (79 atoms): 24 s on one shared H100.", "rev-vdW-DF2 relaxation of a slab, 6 runs (72 to 79 atoms): 53 to 453 s each on 16 vCPUs (AMD EPYC, Intel Xeon).", "rev-vdW-DF2 single point on a slab, with a search for lower electronic states, 4 runs (72 to 79 atoms): 18 to 601 s each on 16 vCPUs (AMD EPYC, Intel Xeon).", "r²SCAN+rVV10 single point on a slab, with a search for lower electronic states, 2 runs (72 to 79 atoms): 107 to 152 s each on 16 vCPUs (AMD EPYC, Intel Xeon).", "optB88-vdW single point on a slab, with a search for lower electronic states, 2 runs (72 to 79 atoms): 28 to 130 s each on 16 vCPUs (AMD EPYC, Intel Xeon).", "RPBE single point on a slab, with a search for lower electronic states, 2 runs (72 to 79 atoms): 21 to 37 s each on 16 vCPUs (AMD EPYC).", "rev-vdW-DF2 force constants of an adsorbate by finite differences in the DFT code, 2 runs (79 atoms): 205 to 912 s each on 16 vCPUs (AMD EPYC, Intel Xeon)."]}